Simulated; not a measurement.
{"formula": "K3AgCu2F9", "space_group": "P-1", "property": "electric field gradients and quadrupole couplings", "method": {"name": "r²SCAN+U (U = 3 eV on Cu)", "program": "dft", "known_error": "In our tests on 74 crystals, none a known magnet or with a U, 83 quadrupole couplings lay typically 10% from the measured ones, but small ones can be far off, and in four salts with nearly degenerate d orbitals Fe's Mössbauer splittings were mostly 1.6 to 3 times too large."}, "notes": ["The gradients are for atoms at rest. Vzz is the tensor's principal value of largest size. A coupling is the size of eQVzz/h, for the isotope's tabulated quadrupole moment Q (Stone, IAEA, INDC(NDS)-0833, 2021). A site's number counts its element's sites in the structure's order.", "The gradients are those of the magnetic state, whose order, uneven filling of the orbitals or slight distortion can give a site a gradient or an asymmetry that the structure's symmetry forbids. Where it makes a site's atoms differ, the largest is given. An NQR line leaves out the hyperfine field of that order, which would split it.", "The remaining notes are on the crystal's structure and ground state.", "r²SCAN+U can choose the wrong magnetic order, or give one to a crystal that really has none.", "Where Cu is beyond divalent, the gap and the moments can be false: r²SCAN with a U gave both to LaCuO₃, whose films are paramagnetic metals (Wang et al., arXiv:2504.07369, 2025).", "With a U, an order of the d orbitals can distort a crystal far more than it really does."], "caution": "Some of these results are doubtful; see the notes after them.", "values": {"sites": {"K1": {"Vzz_1e21_V_per_m2": 0.63, "asymmetry": 0.88, "isotope": "39K", "quadrupole_coupling_size_MHz": 0.912, "highest_NQR_line_MHz": 0.511}, "K2": {"Vzz_1e21_V_per_m2": -0.23, "asymmetry": 0.52, "isotope": "39K", "quadrupole_coupling_size_MHz": 0.341, "highest_NQR_line_MHz": 0.178}, "Ag": {"Vzz_1e21_V_per_m2": -15.2, "asymmetry": 0.15}, "Cu": {"Vzz_1e21_V_per_m2": 25.3, "asymmetry": 0.56, "Vzz_axis": "towards a neighbouring F", "isotope": "63Cu", "quadrupole_coupling_size_MHz": 135, "highest_NQR_line_MHz": 70.8}, "F1": {"Vzz_1e21_V_per_m2": 13.9, "asymmetry": 0.03}, "F2": {"Vzz_1e21_V_per_m2": 8.49, "asymmetry": 0.02}, "F3": {"Vzz_1e21_V_per_m2": 11.2, "asymmetry": 0.03}, "F4": {"Vzz_1e21_V_per_m2": 13.7, "asymmetry": 0.03}, "F5": {"Vzz_1e21_V_per_m2": 13.1, "asymmetry": 0.03}, "F6": {"Vzz_1e21_V_per_m2": 11.1, "asymmetry": 0.03}}}, "structure": {"cell": {"a": 5.752, "b": 5.847, "c": 7.214, "alpha": 89.11, "beta": 89.45, "gamma": 60.76}, "sites": [["K", "1a", 0, 0, 0], ["K", "2i", 0.3475, 0.3245, 0.673], ["Ag", "1b", 0, 0, 0.5], ["Cu", "2i", 0.317, 0.3437, 0.1558], ["F", "1c", 0, 0.5, 0], ["F", "1d", 0.5, 0, 0], ["F", "1e", 0.5, 0.5, 0], ["F", "2i", 0.1332, 0.198, 0.3142], ["F", "2i", 0.1367, 0.6871, 0.3138], ["F", "2i", 0.4009, 0.7944, 0.6769]], "relaxed_in": "r²SCAN+U (U = 3 eV on Cu)", "starting_structure": "a calculated one from the Alexandria database"}, "ground_state": {"method": "r²SCAN+U", "program": "dft", "energy_above_hull_meV_per_atom": 20, "magnetic_order": "antiferromagnetic"}, "notes_on_the_results": {"notes": ["By Löwdin's projections, Cu's d orbitals hold 9.13 electrons, and dxy + dx²−y² − (dxz + dyz)/2 − dz² is +0.70, with z along the axis of Vzz. These counts move charge from anions to cations, so they compare only between sites with like neighbours, and to about 0.03 electron. A positive imbalance makes Vzz more positive, but uneven p orbitals, which aren't counted, often outweigh it.", "Where the asymmetry is near 1, Vzz's sign and axis say little.", "The remaining notes are on the crystal's structure and ground state.", "The crystal's relaxation began in space group P-3m1 with 15 atoms in the primitive cell, and didn't keep that symmetry.", "The electrons with a U may settle in several states, and this is the lowest that a search found in this cell.", "The crystal has moments on Ag, which has no U, and in our tests on such compounds the gap in r²SCAN+U was typically a third of HSE06's."]}, "run_times": {"this_property": ["r²SCAN+U single point with electric field gradients (30 atoms, 90 k-points, spin-polarised): 1.9 min on 16 vCPUs (Intel Xeon).", "r²SCAN+U single point (30 atoms, 90 k-points, spin-polarised): 4.2 min on 16 vCPUs (Intel Xeon).", "Together these used 98 vCPU-minutes."]}}